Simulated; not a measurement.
{"formula": "Y2Cu2O5", "space_group": "Pna2_1", "property": "electric field gradients and quadrupole couplings", "method": {"name": "r²SCAN", "program": "dft", "known_error": "In our tests on 74 crystals, none a known magnet or with a U, 83 quadrupole couplings lay typically 10% from the measured ones, but small ones can be far off, and in four salts with nearly degenerate d orbitals Fe's Mössbauer splittings were mostly 1.6 to 3 times too large."}, "notes": ["The gradients are for atoms at rest. Vzz is the tensor's principal value of largest size. A coupling is the size of eQVzz/h, for the isotope's tabulated quadrupole moment Q (Stone, IAEA, INDC(NDS)-0833, 2021). A site's number counts its element's sites in the structure's order.", "The gradients are those of the magnetic state, whose order, uneven filling of the orbitals or slight distortion can give a site a gradient or an asymmetry that the structure's symmetry forbids. Where it makes a site's atoms differ, the largest is given. An NQR line leaves out the hyperfine field of that order, which would split it.", "The remaining notes are on the crystal's structure and ground state.", "r²SCAN can choose the wrong magnetic order, or give one to a crystal that really has none."], "caution": "The crystal's structure or ground state is in some doubt; see the notes after the results.", "values": {"sites": {"Y1": {"Vzz_1e21_V_per_m2": 8.17, "asymmetry": 0.14}, "Y2": {"Vzz_1e21_V_per_m2": 8.6, "asymmetry": 0.38}, "Cu1": {"Vzz_1e21_V_per_m2": -6.35, "asymmetry": 0.27, "Vzz_axis": "at 75° to its shortest bond (to O)", "isotope": "63Cu", "quadrupole_coupling_size_MHz": 33.8, "highest_NQR_line_MHz": 17.1}, "Cu2": {"Vzz_1e21_V_per_m2": -6.17, "asymmetry": 0.3, "Vzz_axis": "at 74° to its shortest bond (to O)", "isotope": "63Cu", "quadrupole_coupling_size_MHz": 32.8, "highest_NQR_line_MHz": 16.7}, "O1": {"Vzz_1e21_V_per_m2": 5.15, "asymmetry": 0.42, "isotope": "17O", "quadrupole_coupling_size_MHz": 3.19, "highest_NQR_line_MHz": 0.926}, "O2": {"Vzz_1e21_V_per_m2": -4.39, "asymmetry": 0.32, "isotope": "17O", "quadrupole_coupling_size_MHz": 2.72, "highest_NQR_line_MHz": 0.8}, "O3": {"Vzz_1e21_V_per_m2": -7.12, "asymmetry": 0.5, "isotope": "17O", "quadrupole_coupling_size_MHz": 4.41, "highest_NQR_line_MHz": 1.26}, "O4": {"Vzz_1e21_V_per_m2": 5.16, "asymmetry": 0.45, "isotope": "17O", "quadrupole_coupling_size_MHz": 3.19, "highest_NQR_line_MHz": 0.923}, "O5": {"Vzz_1e21_V_per_m2": -4.31, "asymmetry": 0.32, "isotope": "17O", "quadrupole_coupling_size_MHz": 2.67, "highest_NQR_line_MHz": 0.785}}}, "structure": {"cell": {"a": 10.804, "b": 3.506, "c": 12.451}, "sites": [["Y", "4a", 0.0429, 0.2203, 0], ["Y", "4a", 0.2074, 0.2196, 0.328], ["Cu", "4a", 0.0116, 0.34, 0.7161], ["Cu", "4a", 0.2378, 0.1557, 0.6124], ["O", "4a", 0.075, 0.7265, 0.3545], ["O", "4a", 0.0725, 0.2776, 0.5666], ["O", "4a", 0.1248, 0.3466, 0.1641], ["O", "4a", 0.1753, 0.7233, 0.9742], ["O", "4a", 0.1768, 0.2165, 0.7624]], "relaxed_in": "r²SCAN", "starting_structure": "a measured one from the Crystallography Open Database"}, "ground_state": {"method": "r²SCAN", "program": "dft", "energy_above_hull_meV_per_atom": 31, "magnetic_order": "antiferromagnetic"}, "notes_on_the_results": {"notes": ["By Löwdin's projections, Cu1's d orbitals hold 9.32 electrons, and dxy + dx²−y² − (dxz + dyz)/2 − dz² is −0.53, with z along the axis of Vzz; Cu2's d orbitals hold 9.32 electrons, and dxy + dx²−y² − (dxz + dyz)/2 − dz² is −0.53, with z along the axis of Vzz. These counts move charge from anions to cations, so they compare only between sites with like neighbours, and to about 0.03 electron. A positive imbalance makes Vzz more positive, but uneven p orbitals, which aren't counted, often outweigh it.", "The remaining notes are on the crystal's structure and ground state.", "Without a U, the gap in r²SCAN of a compound with moments on an open d shell can be several times too narrow."]}, "run_times": {"this_property": ["r²SCAN single point with electric field gradients (36 atoms, 108 k-points, spin-polarised): 3.2 min on 16 vCPUs (Intel Xeon).", "r²SCAN single point (36 atoms, 108 k-points, spin-polarised): 1.7 min on 16 vCPUs (AMD EPYC).", "Together these used 79 vCPU-minutes."]}}